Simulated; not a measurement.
{"formula": "CsAgCdCl4", "space_group": "P2_1/m", "property": "spin–orbit splittings at the band edges", "method": {"name": "r²SCAN with spin–orbit coupling", "program": "dft", "known_error": "In our tests on 11 semiconductors with no atom heavier than tellurium, r²SCAN's split-off energies were typically 5% under the measured ones (in Carrier and Wei, arXiv:cond-mat/0403409), while its gaps are usually too narrow, and its spin splittings have had only one test against measurement (Sakano et al., arXiv:1205.3005)."}, "notes": ["The bands, and so the gap, were made self-consistent with spin–orbit coupling, with no atom moved.", "The crystal has an inversion, which with time reversal keeps every level twofold, so no band's spins are split.", "Coordinates of k are in the reciprocal axes of the conventional cell.", "The remaining notes are on the crystal's structure and ground state.", "r²SCAN+rVV10 puts Cu's and Ag's filled d levels too high, so such a compound's gap is typically 1 to 2 eV too narrow, and can close."], "values": {"r²SCAN_gap_without_the_coupling_eV": 2.9, "r²SCAN_gap_with_the_coupling_eV": 2.88, "valence_top_at": "zone-boundary point k = (0, 0, 0.5)", "conduction_bottom_at": "Γ", "valence_spin_splitting_meV": 0, "valence_spin_splitting_coefficient_α_eV_Å": 0, "conduction_spin_splitting_meV": 0, "conduction_spin_splitting_coefficient_α_eV_Å": 0}, "structure": {"cell": {"a": 6.381, "b": 7.131, "c": 9.326, "beta": 106.02}, "sites": [["Cs", "2e", 0.2457, 0.25, 0.0583], ["Ag", "2e", 0.1447, 0.25, 0.5124], ["Cd", "2e", 0.7721, 0.25, 0.6649], ["Cl", "2e", 0.4952, 0.25, 0.4272], ["Cl", "2e", 0.6683, 0.25, 0.8993], ["Cl", "4f", 0.0619, -0.0025, 0.7079]], "relaxed_in": "r²SCAN+rVV10", "starting_structure": "a calculated one from the Alexandria database"}, "ground_state": {"method": "r²SCAN+rVV10", "program": "dft", "energy_above_hull_meV_per_atom": 82, "magnetic_order": "none"}, "notes_on_the_results": {"notes": ["Without the coupling, neither edge is a threefold level that lies clear of the other bands, so no split-off energy is given."]}, "run_times": {"this_property": ["r²SCAN single point, 2 runs (14 atoms): 6 s (24 k-points) and 37 s (90 k-points) on 4 vCPUs.", "r²SCAN single point with band energies, 2 runs (14 atoms, 24 k-points): 8 s (bands at 35 k-points) and 14 s (bands at 85 k-points) on 16 vCPUs (Intel Xeon).", "r²SCAN+SOC single point with band energies (14 atoms, 24 k-points, with a search for the band edges over many further k-points): 24 s on 16 vCPUs (Intel Xeon).", "Together these used 15 vCPU-minutes."]}}